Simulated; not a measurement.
{"material": "amorphous Si₄₁C₂₅B₂₃H₁₁ at 2.275 g/cm³", "family": "covalent amorphous films", "design": {"base": "Si", "second": "B", "second_percent": 23, "third": "C", "third_percent": 25, "fourth": "H", "fourth_percent": 11, "packing": 94}, "nominal_atomic_percent": {"B": 23.0, "C": 25.0, "H": 11.0, "Si": 41.0}, "method": "One cell of this glass, which learned potentials quenched from the melt and DFT then relaxed. One cell's values scatter about the glass's. Springs hindered gas molecules from forming while it was hot, and where there is Si they also hinder any O from bonding to C or H. The density is an input. So fast a quench leaves far more dangling bonds than a real film has, and the composition may really crystallise or unmix. VASP then calculated the cells in r²SCAN+rVV10 at one k-point, without spin. A cell counts as relaxed if no force is over 0.15 eV/Å. A learned potential proposes how the ions follow a strain or a field, and directions in which it slides are pinned. That can leave one cell's modulus a fifth too high. The moduli are Voigt's averages, an upper bound. Neighbours are counted within 0.4 Å of the sum of their covalent radii but not across four-membered rings, and their means are over the atoms other than hydrogen. The mean bond length averages each kind of bond's median, and leaves out bonds to hydrogen. The formation energy is from the elements' crystals and molecules, whose runs had their own cutoff and k-meshes, with no correction. The electrons' responses are plain r²SCAN's. The spectrum is of independent electrons on a finer mesh, with the empty bands raised by HSE06's shift. The index is at 633 nm, from ε∞ in a finite field, with that spectrum's dispersion. A defect's absorption can pull a cell's index below √ε∞.", "check_against_measurements": {"summary": "Against measurements on deposited films, at their measured densities, this method's mean error, and its root-mean-square error in a change, were: Young's modulus 15% high and 31% (9 cases, and 4 with no value); index 31% high and 76% (10 cases, and 7 with no value); dielectric constant κ 4% low and 23% (13 cases, and 1 with no value). Over amorphous materials of all sorts, they were 1% high and 2% for 50 bond lengths, and 1% high and 13% for 53 coordination numbers. The index did no better than predicting no change. No formation energy or thermal conductivity was compared.", "properties": {"Young's modulus": {"bar": "missed, with an error in a change of 31%, against a bar of 22% and 143% for predicting no change", "least_change_taken_as_resolved": "37%"}, "dielectric constant κ": {"bar": "missed, with an error in a change of 23%, against a bar of 15% and 40% for predicting no change", "least_change_taken_as_resolved": "27%"}, "mean bond length": {"bar": "missed, with an error in a change of 2.7% among films, against a bar of 2% and 22% for predicting no change", "least_change_taken_as_resolved": "4%"}, "mean coordination number": {"bar": "missed, with an error in a change of 13% (15% among films), against a bar of 10% and 69% for predicting no change", "least_change_taken_as_resolved": "17%"}}, "failed": {"refractive index": "an error in a change of 76%, against a bar of 3.5% and 18% for predicting no change"}}, "atoms_in_the_cell": {"B": 24, "C": 27, "H": 12, "Si": 44}, "density_g_per_cm3": 2.275, "youngs_modulus_gpa": 152.735, "mean_coordination": 4.032, "mean_bond_length_angstrom": 1.96, "formation_energy_ev_per_atom": 0.231, "pressure_gpa": -5.221, "bulk_modulus_gpa": 83.156, "shear_modulus_gpa": 63.966, "hse06_gap_between_levels_at_gamma_ev": 0.812, "failures": ["It gave no response to a field. The electrons didn't reach self-consistency."], "structure_from_the_learned_potential": {"cubic_cell_side_angstrom": 11.016, "positions_angstrom": {"B": [[8.844, 8.098, 10.305], [0.544, 4.213, 2.83], [10.011, 5.896, 3.288], [9.036, 5.654, 1.834], [0.87, 3.941, 8.878], [7.717, 2.835, 5.215], [0.971, 1.888, 3.558], [5.44, 4.745, 3.666], [9.617, 4.169, 3.139], [3.358, 1.746, 7.422], [10.468, 3.273, 1.766], [5.377, 4.76, 5.997], [10.189, 2.78, 4.998], [0.799, 5.877, 2.657], [9.395, 5.172, 10.275], [9.229, 6.629, 0.216], [10.405, 6.774, 1.777], [8.217, 3.944, 10.523], [2.14, 10.992, 8.183], [8.664, 4.302, 8.89], [4.628, 10.635, 7.895], [9.417, 4.214, 0.806], [4.733, 9.889, 2.63], [10.442, 5.091, 8.897]], "C": [[9.941, 6.823, 4.667], [0.335, 9.493, 3.43], [6.993, 8.213, 5.92], [3.349, 9.294, 2.5], [2.564, 10.728, 4.997], [0.707, 0.043, 7.507], [8.178, 8.07, 8.867], [11.015, 1.405, 4.708], [7.512, 1.283, 5.758], [2.429, 2.469, 6.358], [1.888, 6.738, 3.542], [5.406, 10.49, 4.041], [1.644, 3.32, 3.58], [1.205, 8.308, 6.12], [10.651, 6.261, 7.785], [2.413, 5.527, 6.586], [8.866, 3.099, 4.08], [3.208, 9.807, 7.816], [2.816, 1.28, 8.882], [10.623, 3.843, 6.114], [1.612, 1.029, 2.357], [8.607, 0.158, 3.212], [4.3, 4.691, 4.689], [4.163, 7.771, 5.503], [4.637, 0.955, 6.862], [9.551, 9.826, 5.713], [6.636, 3.675, 6.134]], "H": [[6.707, 1.947, 8.331], [6.035, 5.766, 3.492], [7.22, 9.059, 1.799], [7.775, 7.066, 8.676], [5.191, 1.129, 1.486], [5.987, 7.938, 3.437], [5.844, 3.776, 3.096], [5.503, 9.747, 1.728], [6.453, 1.771, 3.34], [3.771, 10.41, 10.677], [5.664, 7.127, 7.926], [5.747, 9.741, 7.916]], "Si": [[3.928, 6.275, 9.57], [1.768, 2.462, 9.948], [1.997, 10.327, 3.185], [5.599, 8.69, 4.655], [1.182, 6.624, 0.634], [7.807, 4.768, 7.14], [3.145, 3.17, 4.727], [6.232, 1.974, 6.917], [1.383, 0.911, 5.913], [4.302, 0.423, 9.732], [7.29, 9.182, 7.534], [10.123, 3.227, 7.892], [8.628, 8.302, 4.915], [3.138, 6.201, 4.928], [0.508, 1.768, 0.917], [10.08, 7.909, 8.439], [2.048, 4.984, 10.176], [3.861, 3.645, 0.549], [2.718, 8.226, 8.842], [5.675, 6.907, 6.445], [6.965, 0.584, 4.082], [8.303, 9.368, 2.754], [10.156, 10.799, 4.25], [10.949, 9.44, 6.892], [9.959, 9.625, 10.984], [4.79, 5.922, 0.801], [2.879, 9.121, 6.072], [5.476, 1.845, 0.198], [1.396, 6.887, 7.335], [7.45, 5.484, 0.594], [4.206, 0.541, 5.033], [8.878, 1.95, 2.532], [10.368, 8.764, 2.026], [7.882, 2.173, 0.351], [9.756, 0.834, 10.545], [3.999, 5.048, 7.524], [8.507, 0.018, 6.733], [10.167, 0.921, 8.203], [9.846, 5.622, 6.169], [0.598, 7.846, 4.438], [2.898, 7.567, 2.094], [1.395, 3.95, 6.885], [0.755, 8.397, 10.14], [2.881, 2.46, 2.404]]}}, "structure_relaxed_by_dft": {"cubic_cell_side_angstrom": 11.016, "positions_angstrom": {"B": [[8.975, 8.09, 10.3], [0.603, 4.192, 2.803], [9.989, 5.913, 3.292], [9.114, 5.657, 1.792], [0.843, 3.956, 8.884], [7.755, 2.808, 5.186], [0.971, 1.843, 3.554], [5.453, 4.67, 3.578], [9.677, 4.181, 3.195], [3.366, 1.758, 7.404], [10.454, 3.287, 1.768], [5.272, 4.392, 5.93], [10.243, 2.764, 5.019], [0.816, 5.843, 2.681], [9.282, 5.149, 10.225], [9.254, 6.613, 0.207], [10.47, 6.761, 1.794], [8.294, 3.821, 10.493], [2.14, 10.989, 8.19], [8.625, 4.269, 8.85], [4.648, 10.651, 7.88], [9.393, 4.206, 0.781], [4.748, 9.863, 2.615], [10.399, 5.12, 8.879]], "C": [[9.921, 6.827, 4.674], [0.334, 9.477, 3.461], [6.937, 8.213, 5.978], [3.36, 9.267, 2.526], [2.55, 10.748, 4.996], [0.708, 0.052, 7.519], [8.178, 8.074, 8.901], [0.006, 1.387, 4.724], [7.526, 1.262, 5.757], [2.448, 2.482, 6.361], [1.894, 6.733, 3.554], [5.413, 10.499, 4.028], [1.647, 3.271, 3.576], [1.18, 8.309, 6.136], [10.648, 6.266, 7.768], [2.472, 5.544, 6.578], [8.909, 3.088, 4.099], [3.208, 9.816, 7.796], [2.808, 1.296, 8.867], [10.693, 3.859, 6.09], [1.579, 0.978, 2.347], [8.624, 0.138, 3.207], [4.327, 4.663, 4.642], [4.108, 7.855, 5.511], [4.633, 0.982, 6.841], [9.534, 9.818, 5.726], [6.64, 3.636, 6.059]], "H": [[6.696, 1.975, 8.34], [6.142, 5.65, 3.471], [7.213, 8.99, 1.838], [7.75, 7.07, 8.73], [5.153, 1.156, 1.5], [5.96, 7.898, 3.468], [5.772, 3.699, 2.949], [5.541, 9.699, 1.733], [6.491, 1.771, 3.343], [3.761, 10.405, 10.658], [5.459, 7.852, 8.109], [5.781, 9.918, 7.881]], "Si": [[3.892, 6.282, 9.58], [1.727, 2.445, 9.923], [1.999, 10.288, 3.197], [5.582, 8.696, 4.658], [1.203, 6.606, 0.622], [7.792, 4.749, 7.11], [3.133, 3.147, 4.701], [6.244, 1.944, 6.916], [1.386, 0.924, 5.918], [4.306, 0.423, 9.718], [7.322, 9.186, 7.58], [10.145, 3.261, 7.842], [8.593, 8.293, 4.947], [3.151, 6.208, 4.92], [0.502, 1.764, 0.904], [10.063, 7.902, 8.432], [2.047, 4.958, 10.175], [3.852, 3.661, 0.564], [2.713, 8.253, 8.848], [5.434, 7.222, 6.742], [6.987, 0.563, 4.077], [8.295, 9.32, 2.78], [10.157, 10.771, 4.262], [10.933, 9.443, 6.899], [10.062, 9.64, 11.016], [4.704, 5.959, 0.833], [2.826, 9.159, 6.062], [5.448, 1.842, 0.191], [1.42, 6.886, 7.338], [7.498, 5.443, 0.588], [4.2, 0.524, 5.024], [8.874, 1.943, 2.537], [10.361, 8.754, 2.055], [7.86, 2.085, 0.366], [9.761, 0.819, 10.542], [4.19, 5.232, 7.443], [8.517, 0.013, 6.752], [10.167, 0.961, 8.201], [9.85, 5.604, 6.149], [0.588, 7.841, 4.457], [2.904, 7.541, 2.091], [1.447, 3.972, 6.879], [0.764, 8.394, 10.125], [2.828, 2.43, 2.357]]}}, "run_times": ["melt and quenches on learned NEPs in LAMMPS, and an anneal on PET-MAD-S 1.6, 6 runs (105 to 111 atoms): 5,521 to 6,223 s each on 4 vCPUs (AMD EPYC).", "r²SCAN+rVV10 relaxation in VASP, 6 runs (105 to 111 atoms): 576 to 1,477 s each on 16 vCPUs (AMD EPYC, Intel Xeon).", "r²SCAN response to a field in VASP, with no result, 2 runs: 66 to 1,960 s each on 16 vCPUs (AMD EPYC, Intel Xeon).", "r²SCAN+rVV10 elastic constants in VASP, 6 runs (105 to 111 atoms): 610 to 1,596 s each on 16 vCPUs (AMD EPYC, Intel Xeon).", "HSE06 levels in VASP, 4 runs (107 to 110 atoms): 61 to 117 s each on 16 vCPUs (AMD EPYC).", "r²SCAN optical spectrum in VASP, 4 runs (107 to 110 atoms): 255 to 854 s each on 16 vCPUs (AMD EPYC, Intel Xeon).", "r²SCAN response to a field in VASP, 2 runs (107 atoms): 747 to 889 s each on 16 vCPUs (AMD EPYC).", "r²SCAN+rVV10 force constants in VASP, 2 runs (107 atoms): 607 to 961 s each on 16 vCPUs (AMD EPYC)."]}